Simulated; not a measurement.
{"formula": "RbIF4", "space_group": "C2/c", "property": "refractive index and optical absorption", "method": {"name": "r²SCAN by independent particles, moved to HSE06's gap, without excitons, local fields, phonons or spin–orbit coupling", "program": "dft", "known_error": "In our tests on 54 crystals with direct gaps over 1.2 eV, it missed the refractive index measured below the gap by 3% on average, while Abbe numbers were about a quarter too high, and absorption near the edge was often only half the measured."}, "notes": ["Local fields, which are strong in a molecule or a molecular ion, would lower the index most along its bonds, and can halve the birefringence. If p, d or f levels of I form a band edge, spin–orbit coupling mixes them, which can brighten a weak or forbidden transition, though not one that parity forbids, and can shrink the spread between polarisations.", "The onsets rest on HSE06's gap, which is too narrow in such halides, and leave out excitons, which lower a real edge and so take back part of that error. In our tests on five, that gap lay from 1.5 eV under the measured edge of absorption to 0.3 above it.", "Coordinates of k are in the reciprocal axes of the conventional cell.", "The remaining notes are on the crystal's structure and ground state.", "The gap of a halide in r²SCAN is typically 25 to 35% too narrow, by our tests."], "caution": "Some of these results are doubtful; see the notes after them.", "structure": {"cell": {"a": 10.698, "b": 4.763, "c": 9.466, "beta": 97.92}, "sites": [["Rb", "4e", 0, 0.245, 0.25], ["I", "4c", 0.25, 0.25, 0], ["F", "8f", 0.0611, 0.2458, 0.9272], ["F", "8f", 0.2743, 0.4514, 0.3533]], "relaxed_in": "r²SCAN", "starting_structure": "a calculated one from the Alexandria database"}, "values": {"refractive_index_at_long_wavelengths": 1.61, "electronic_permittivity": 2.6, "refractive_index_at_589_nm": 1.64, "refractive_index_at_589_nm_by_polarisation": {"along b": 1.59, "at 13° from c": 1.6, "at 20° from a": 1.72}, "birefringence_at_long_wavelengths": 0.126, "birefringence_at_589_nm": 0.135, "abbe_number": 35, "onset_of_direct_absorption_at_1_per_μm_eV": 4.85, "onset_above_band_gap_eV": 0.21, "onset_of_direct_absorption_at_10_per_μm_eV": 6.55, "direct_absorption_at_589_nm_per_μm": 0, "efficiency_of_an_ideal_solar_cell_0.5_μm_thick_by_direct_absorption_percent": 0.0}, "ground_state": {"method": "r²SCAN", "program": "dft", "energy_above_hull_meV_per_atom": 26, "magnetic_order": "none"}, "notes_on_the_results": {"notes": ["Every transition is moved up by 1.08 eV, which makes the least direct gap 4.82 eV, as in HSE06. The band gap in HSE06 is 4.64 eV, and without phonons nothing is absorbed between the two.", "The transition across r²SCAN's least direct gap, at a point near k = (0.72, 0.36, 0.13), is weak: its Kane energy 2|p|²/m is 0.04 eV, as a mean over polarisations. The first transition at that point whose mean Kane energy is 1 eV or more lies 1.81 eV higher.", "Some polarisation reaches 1 per μm at 4.82 eV, but from 6.03 to 6.41 eV none does, and only at 6.53 eV do they all. The first polarisation lies along b and the last at 33° from a, 90° apart. In between, the strongest absorption falls back to 0.09 per μm, at 6.32 eV.", "Up to 12 eV, the mean ε₂, smoothed by 0.1 eV, has 5 peaks, of which the lowest in energy and the most prominent are 0.32 at 5.2 eV, 7.0 at 6.7 eV, 1.4 at 7.9 eV and 4.9 at 9.2 eV.", "Spin–orbit coupling, which is left out, narrows the least direct gap by 0.08 eV, and may move the onsets by as much.", "A weaker band lies below the main absorption, and the onset at 1 per μm may be either's.", "The remaining notes are on the crystal's structure and ground state.", "The crystal's relaxation moved far from the starting structure."]}, "run_times": {"this_property": ["HSE06 single point with band energies (12 atoms, 24 k-points, bands at 7 k-points): 9 s on 16 vCPUs (AMD EPYC).", "r²SCAN single point with independent-particle optics (12 atoms, 72 k-points, 36-point k-mesh for the optics, 101 bands, k·p interpolation between the k-points): 65 s on 4 vCPUs (Intel Xeon).", "r²SCAN single point with independent-particle optics (12 atoms, 72 k-points, 1 k-point for the optics, 25 empty bands): 17 s on 4 vCPUs (Intel Xeon).", "Together these used 7.9 vCPU-minutes."]}}